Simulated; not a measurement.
{"formula": "Cs2PbCuF6", "space_group": "I4/mmm", "property": "relaxed structure and formation energy", "method": {"name": "r²SCAN+U (U = 3 eV on Cu)", "program": "dft", "known_error": "On oxides, oxysalts and halides of mono- and divalent Cu in our tests, each left out of the fit of its elements' energies, it missed measured formation enthalpies by 0.02 eV per atom on average. Its competing phases and elements may have used any of our builds. Put on one zero, their energies agreed within 0.13 meV per atom in nine of ten, but about one magnetic run in fifty ended in another state."}, "notes": ["A learned potential took the relaxation's first steps, and DFT finished it. No distortion of lower symmetry was looked for, except any that an order of spins or orbitals brings, so the crystal may be unstable against one.", "The values with spin–orbit coupling rest on a further run, with no atom moved and the spins started along c. All the others leave it out. In our tests on four compounds of Pb, formation energies lay 0.12 eV per atom below measured enthalpies on average without the coupling, and 0.03 below with it.", "The hull is built from a list of measured and predicted phases of these elements, in the same method. Most of those were relaxed by a learned potential and then loosely by DFT, which in a few left the potential's cell as it was.", "The energies of the metals with a U, and of O₂, F₂ and Cl₂, each have a shift that is fitted to measured formation enthalpies.", "A label such as F1 counts that element's sites, in the structure's order.", "The formation energy is relative to bcc Cs, fcc Pb, Cu's fitted energy and F₂'s fitted energy.", "Our list of phases has no other structure of this formula, so none was compared.", "Its gap is called direct or indirect in the zone of the magnetic cell, which is twice as large as the crystal's primitive cell and folds its bands.", "In our tests on five chlorides and bromides, the gap in r²SCAN with a U was up to 1.5 eV too narrow. We have tested no fluoride, whose gap may be several eV too narrow.", "r²SCAN+U can choose the wrong magnetic order, or give one to a crystal that really has none.", "Where Cu is beyond divalent, the gap and the moments can be false: r²SCAN with a U gave both to LaCuO₃, whose films are paramagnetic metals (Wang et al., arXiv:2504.07369, 2025).", "With a U, an order of the d orbitals can distort a crystal far more than it really does."], "caution": "Some of these results are doubtful; see the notes after them.", "values": {"formation_energy_eV_per_atom": -2.55, "energy_above_hull_meV_per_atom": 19, "band_gap_eV": 2.14, "gap_is_direct": false, "least_direct_gap_eV": 2.16, "density_g_per_cm3": 5.91, "volume_Å3_per_atom": 18.29, "magnetic_order": "antiferromagnetic", "kind_of_order_is_decided_in_this_method": true, "net_moment_μB_per_formula_unit": 0.0, "formation_energy_with_spin_orbit_eV_per_atom": -2.514, "band_gap_with_spin_orbit_eV": 2.1, "dimensions_of_bonding": 3, "is_polar": false, "nearest_neighbours_Å": {"Cu–F": 1.94, "Pb–F": 2.4, "Cs–F": 3.11}, "neighbours": {"Cs": "12 F (4 at 3.11 and 8 at 3.24 Å) [CsF₁₂ cuboctahedron]", "Pb": "6 F (2 at 2.40 and 4 at 2.46 Å) [PbF₆ octahedron]", "Cu": "6 F (4 at 1.94 and 2 at 2.33 Å) [CuF₆ octahedron, uneven bonds]", "F1": "1 Cu at 2.33 Å, 1 Pb at 2.40 Å (Cu–F–Pb 180°) and 4 Cs at 3.11 Å", "F2": "1 Cu at 1.94 Å, 1 Pb at 2.46 Å (Cu–F–Pb 180°) and 4 Cs at 3.24 Å"}, "shortest_distances_of_other_pairs_Å": {"Cs–Pb": 3.91, "Cs–Cu": 3.91}, "lowest_mixture_of_other_formulas": [{"formula": "Cs2CuF4", "space_group": "Cmce", "share_of_atoms": 0.7, "formation_energy_eV_per_atom": -2.568, "structure_is_by_analogy": true}, {"formula": "PbF2", "space_group": "Fm-3m", "share_of_atoms": 0.3, "formation_energy_eV_per_atom": -2.571, "structure_is_from": "the Materials Project"}], "energy_above_that_mixture_meV_per_atom": 19}, "structure": {"cell": {"a": 6.221, "c": 9.452}, "sites": [["Cs", "4d", 0, 0.5, 0.25], ["Pb", "2a", 0, 0, 0], ["Cu", "2b", 0, 0, 0.5], ["F", "4e", 0, 0, 0.2539], ["F", "8h", 0.2792, 0.2792, 0]], "relaxed_in": "r²SCAN+U (U = 3 eV on Cu)", "before_relaxation": {"source": "a calculated one from the Open Quantum Materials Database", "space_group": "Fm-3m", "cell": {"a": 8.862}, "sites": [["Cs", "8c", 0.25, 0.25, 0.25], ["Pb", "4a", 0, 0, 0], ["Cu", "4b", 0.5, 0.5, 0.5], ["F", "24e", 0.2669, 0, 0]]}}, "notes_on_the_results": {"notes": ["The crystal's relaxation began in space group Fm-3m with 10 atoms in the primitive cell, and didn't keep that symmetry.", "Through its 6 F, Pb shares corners with 6 Cu. Through its 6 F, Cu shares corners with 6 Pb. That count leaves out Cs.", "Occupations of the d shells' natural orbitals, out of 1 for each spin, with U = 3 eV on Cu: Cu, majority 1.00 × 2, 0.99 × 3 and minority 1.00 × 3, 0.99, 0.22.", "The electrons with a U may settle in several states, and this is the lowest that a search found in this cell. The orbitals with a U have less symmetry than the starting structure, and the atoms were free to follow."]}, "run_times": {"relaxation_and_ground_state": ["The learned potential PET-MAD, first guess at the structure, which DFT may not use (10 atoms): 16 s on 4 vCPUs (Intel Xeon).", "r²SCAN+U single point (10 atoms, 4×4×4 k-mesh, spin-polarised): 25 s on 4 vCPUs (Intel Xeon).", "r²SCAN+U search for the lowest filling of the orbitals, 3 runs (spin-polarised, light settings): from 20 s (20 atoms, 9 k-points) to 45 s (10 atoms, 16 k-points) on 4 vCPUs (Intel Xeon), summing to 93 s.", "r²SCAN+U single point, 17 runs: from 10 s (10 atoms, 75 k-points, light settings) to 36 s (20 atoms, 32 k-points, spin-polarised, light settings) on 4 vCPUs (Intel Xeon), summing to 5.5 min.", "r²SCAN+U single point (20 atoms, 108 k-points, spin-polarised): 22 s on 16 vCPUs (Intel Xeon).", "r²SCAN+U relaxation, 2 runs (10 atoms, spin-polarised): 29 s (4×4×4 k-mesh, 5 steps) and 33 s (75 k-points, 7 steps) on 4 vCPUs (Intel Xeon).", "r²SCAN+U single point with band energies, 3 runs (20 atoms, spin-polarised): from 14 s (24 k-points, bands at 11 k-points) to 54 s (108 k-points, bands at 25 k-points) on 16 vCPUs (Intel Xeon), summing to 2.0 min.", "r²SCAN+U+SOC single point with band energies (20 atoms, 24 k-points, bands at 11 k-points): 18 s on 16 vCPUs (AMD EPYC).", "Together these used 77 vCPU-minutes."]}}